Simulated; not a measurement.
{"formula": "Sr2GeO4", "space_group": "Pnma", "property": "band gap", "method": {"name": "HSE06, without phonons or spin–orbit coupling, but for the values that name the coupling", "program": "dft"}, "structure": {"cell": {"a": 7.181, "b": 5.753, "c": 10.102}, "sites": [["Sr", "4c", -0.0021, 0.25, 0.199], ["Sr", "4c", 0.1472, 0.25, 0.563], ["Ge", "4c", 0.2144, 0.25, 0.9216], ["O", "4c", 0.3214, 0.25, 0.0801], ["O", "4c", 0.4736, 0.25, 0.5676], ["O", "8d", 0.1971, 0.5004, 0.3452]], "relaxed_in": "r²SCAN", "starting_structure": "a guess, made by putting other elements into another crystal's structure, and relaxing or resizing it with learned potentials"}, "values": {"band_gap_eV": 5.55, "gap_type": "direct", "valence_top_at": "Γ", "conduction_bottom_at": "Γ", "least_direct_gap_eV": 5.55, "band_gap_with_spin_orbit_eV": 5.54}, "ground_state": {"method": "r²SCAN", "program": "dft", "energy_above_hull_meV_per_atom": 23, "band_gap_eV": 4.61, "magnetic_order": "none"}, "notes_on_the_results": {"notes": ["The gap with spin–orbit coupling is HSE06's, less the 0.01 eV that the coupling takes from the gap in r²SCAN on this structure.", "The remaining notes are on the crystal's structure and ground state.", "The crystal lies 23 meV per atom above another structure of this formula, one from the Materials Project in space group Pna2_1."], "on_the_method": {"known_error": "In our tests on crystals other than halides to which it gave 4 to 6 eV, HSE06 missed 14 measured band gaps by 0.4 eV on average, nearly always too narrow, and 28 edges of absorption by as much, either way."}}, "run_times": {"this_property": ["HSE06 single point with band energies (28 atoms, 18 k-points, bands at 7 k-points): 39 s on 16 vCPUs (AMD EPYC).", "r²SCAN+SOC single point with band energies (28 atoms, 24 k-points, with a search for the band edges over many further k-points): 33 s on 16 vCPUs (AMD EPYC).", "Together these used 19 vCPU-minutes.", "Of these, the runs added for a study of the band edges with spin–orbit coupling (methods run: r²SCAN+SOC) used 8.8 vCPU-minutes.", "A calculation may also rest on runs that weren't added for it."]}}